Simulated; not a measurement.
{"material": "amorphous C₄₉H₄₀B₁₁ at 1.410 g/cm³", "nominal_atomic_percent": {"B": 11.0, "C": 49.0, "H": 40.0}, "how_its_cells_were_made": "Learned potentials (NEPs) cooled 6 melts of about 138 atoms (starting temperature 3500 to 4000 K) at 7.6 to 35 K/ps, at the stated density. Of several coolings of each, the amorphous one of lowest energy was annealed by the learned potential PET-MAD. The amorphous ones were 5 from NEP89. VASP, in r²SCAN+rVV10 without spin, then relaxed each glass's atoms at 0 K. Springs hindered gas molecules from forming while it was hot. The density is an input. So fast a quench leaves far more dangling bonds than a real film has, and the composition may really crystallise or unmix.", "remarks": ["Some of these results are doubtful; see the notes after them."], "cell": "Number 5 of 5. One cell's values scatter about the glass's.", "atoms_in_the_cell": {"B": 15, "C": 68, "H": 55}, "structure": {"method": "A learned potential's quench, last relaxed in r²SCAN+rVV10 by our DFT code.", "cubic_cell_side_angstrom": 10.68, "positions_angstrom": {"B": [[9.06, 6.13, 9.82], [5.13, 8.91, 10.34], [10.12, 7.48, 3.43], [6.43, 1.59, 0.06], [2.0, 3.51, 2.89], [9.11, 1.27, 0.77], [8.25, 8.48, 5.75], [2.98, 8.72, 4.12], [2.11, 2.82, 0.36], [10.48, 7.19, 1.61], [0.04, 4.17, 0.05], [5.65, 6.57, 10.57], [5.54, 4.59, 5.02], [4.53, 0.3, 2.28], [6.56, 2.09, 2.1]], "C": [[7.75, 5.27, 9.48], [9.06, 4.18, 7.61], [5.79, 9.77, 0.78], [4.42, 7.52, 10.33], [10.22, 3.15, 2.31], [1.19, 9.59, 5.82], [6.69, 4.74, 7.38], [3.12, 3.18, 9.9], [6.24, 6.39, 1.34], [9.88, 8.18, 0.61], [5.59, 3.83, 3.69], [7.92, 4.7, 8.11], [8.54, 7.15, 6.51], [10.2, 4.26, 8.45], [8.54, 10.01, 9.7], [10.02, 9.59, 0.84], [3.02, 0.1, 2.51], [10.26, 4.46, 1.54], [4.35, 5.6, 5.21], [8.52, 8.66, 9.38], [9.37, 9.05, 4.87], [6.87, 9.24, 5.75], [3.61, 7.38, 9.04], [6.67, 4.29, 6.01], [0.56, 3.32, 3.44], [2.63, 2.49, 1.85], [8.97, 3.3, 6.4], [0.8, 7.8, 2.67], [4.1, 2.66, 2.08], [8.51, 1.53, 4.29], [7.65, 2.75, 4.36], [10.49, 1.94, 1.28], [8.95, 8.58, 3.59], [2.43, 9.56, 2.95], [2.18, 7.86, 8.96], [9.24, 10.52, 0.12], [4.39, 3.77, 2.97], [5.75, 9.95, 2.24], [2.1, 1.09, 2.05], [5.99, 1.04, 7.43], [5.71, 5.22, 8.2], [5.05, 1.68, 1.86], [1.7, 10.44, 6.72], [7.73, 3.51, 5.58], [3.53, 7.34, 0.91], [1.18, 9.19, 2.45], [6.62, 9.55, 3.24], [7.8, 8.77, 2.89], [0.59, 2.66, 0.09], [0.38, 10.11, 1.73], [6.22, 5.52, 9.56], [6.24, 9.26, 7.1], [2.49, 6.39, 8.89], [10.19, 5.74, 1.73], [7.69, 1.97, 0.93], [5.28, 10.13, 9.29], [6.27, 9.77, 4.64], [10.23, 5.04, 9.59], [0.75, 0.81, 1.76], [10.55, 9.96, 5.14], [5.95, 0.11, 10.53], [9.16, 7.69, 10.17], [3.13, 5.23, 4.48], [1.07, 0.99, 7.28], [6.67, 2.94, 3.4], [5.88, 10.29, 7.89], [3.15, 4.37, 3.43], [2.04, 8.42, 5.37]], "H": [[0.99, 1.79, 6.53], [9.51, 7.16, 7.02], [4.65, 5.25, 7.98], [0.24, 4.13, 4.1], [1.68, 1.39, 8.1], [1.68, 8.22, 9.85], [3.82, 3.96, 10.2], [0.45, 2.15, 9.82], [4.14, 5.99, 6.21], [0.13, 10.45, 4.2], [9.85, 3.43, 5.76], [9.56, 1.74, 4.5], [6.63, 1.63, 8.11], [8.44, 1.02, 3.33], [7.31, 6.14, 1.37], [2.17, 5.62, 4.83], [1.62, 7.15, 2.97], [7.99, 0.01, 9.05], [0.32, 3.55, 8.25], [2.35, 5.88, 7.94], [7.92, 3.05, 0.92], [3.23, 6.29, 1.04], [2.67, 8.12, 6.21], [0.63, 2.4, 4.04], [2.62, 7.93, 0.83], [2.22, 5.79, 9.75], [4.28, 10.59, 9.21], [8.17, 0.83, 5.05], [2.65, 3.47, 8.96], [6.4, 1.12, 6.43], [7.96, 8.36, 8.51], [4.04, 7.66, 1.81], [4.78, 6.49, 4.69], [10.15, 6.55, 4.19], [5.32, 10.3, 4.78], [4.18, 7.57, 8.14], [0.07, 0.81, 7.68], [4.12, 8.36, 4.17], [7.76, 6.87, 7.2], [5.73, 5.5, 1.73], [9.03, 2.25, 6.73], [8.6, 6.36, 5.75], [5.82, 4.68, 10.18], [7.99, 4.41, 10.14], [7.77, 8.31, 1.91], [5.88, 2.45, 10.12], [9.22, 3.03, 2.74], [6.04, 7.18, 2.05], [10.11, 0.04, 5.79], [5.02, 1.54, 7.45], [1.39, 7.56, 5.15], [2.7, 10.21, 7.09], [3.74, 2.3, 9.72], [1.84, 8.34, 8.06], [6.15, 8.27, 7.54]]}}, "density": {"method": "It's an input.", "g_per_cm3": 1.41}, "pressure": {"method": "The static pressure at that density, in r²SCAN+rVV10 by our DFT code.", "known_error": "It was within 1.5 GPa of VASP's in 19 films. It depends on the quench, and isn't a prediction of a deposited film's stress.", "gpa": -0.1}, "thermal_conductivity": {"method": "Calculated by the harmonic theory of Allen and Feldman, in r²SCAN+rVV10 without spin, by our plane-wave PAW DFT code. That relaxed the cell's atoms again at its volume, to 0.003 eV/Å, and found its force constants by perturbation theory, at 500 eV and the k-point (¼, ¼, ¼). They were interpolated to 4×4×4 wavevectors, with the long-ranged forces of the Born charges. A mode's diffusivity sums its couplings to the others by the heat flux, and we gave that sum's delta function a Gaussian's standard deviation of 2.3 meV, which is four spacings of the lower half of the modes. The modes have Bose–Einstein statistics, and the structure is frozen at every temperature. Anharmonicity, the long free paths of sound waves, any electrons' heat and a film's interfaces are left out.", "known_error": "It failed its check, and can read far too low. For 17 films of silicon nitride, silicon and carbon at room temperature, it gave a median 0.7 of the measured value, and 0.4 to 1.0 for eight in ten. It told them apart no better than one constant does. Hydrogenated silicon came out at a third of the measured value, and a bulk diamond-like carbon at under a tenth. Three carbon films read 0.8 to 1.5 at room temperature, and 0.4 to 0.9 at 100 K.", "at_300_k_w_per_m_k": 0.734, "along_x_y_and_z_at_300_k_w_per_m_k": [0.704, 0.729, 0.771], "by_temperature_w_per_m_k": {"100 K": 0.3, "150 K": 0.438, "200 K": 0.555, "250 K": 0.654, "300 K": 0.734, "400 K": 0.853, "500 K": 0.931, "600 K": 0.983}}, "dielectric_response": {"method": "Perturbation theory in r²SCAN+rVV10 by our DFT code, on a shifted 2×2×2 mesh, with the ions' part from the harmonic modes at Γ. One soft mode can dominate that part in a cell.", "known_error": "These weren't checked against measurements, and defect levels in a quenched cell's gap can inflate them. In 16 cells the electronic constant was a median 7% above that of a method in VASP, and the static one 11%.", "electronic_dielectric_constant": 5.1, "static_dielectric_constant": 6.26, "mean_born_charges_e": {"B": 1.12, "C": -0.25, "H": 0.0}}, "notes_on_the_results": {"remarks": ["1 of the 6 melts ended with crystallites or stacked layers, and is left out."]}, "run_times": ["r²SCAN+rVV10 relaxation, perturbation theory with a field and Allen–Feldman sums in our DFT code (138 atoms): 811 s on 16 vCPUs (AMD EPYC)."]}